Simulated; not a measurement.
{"formula": "SrEuCl4", "space_group": "P4/mmm", "property": "effective masses", "method": {"name": "r²SCAN+rVV10 without spin–orbit coupling or phonons, as the bare bands' conductivity masses, averaged over each edge's carriers at 300 K", "program": "The DFT code and BoltzTraP2 26.3.1", "known_error": "We have no test on magnets or on bands as narrow as its holes', whose masses depend strongly on the functional, and whose real carriers often hop as small polarons."}, "notes": ["A carrier's mass is the harmonic mean over directions.", "The distance to the next band is the least at one k-point, among the states within 0.1 eV of the edge.", "A density-of-states mass is that of one band with both spins which would hold as many carriers.", "Spin–orbit coupling on its heavy atoms can change the masses markedly.", "The moments are held in their order, which a real crystal may have lost at 300 K. Another order, even of nearly the same energy, can halve or double a heavy mass.", "Values are capped at 50 mₑ. A heavier mass is only rough, and the interpolation's noise can make it far too light.", "r²SCAN+rVV10 puts europium's filled 4f states too high, so the holes here may be theirs where a real crystal's aren't.", "The remaining notes are on the crystal's structure and ground state.", "r²SCAN can make the volume of a compound of divalent Eu 5% too small.", "r²SCAN puts europium's filled 4f states too high, so the real gap may be much wider than r²SCAN's.", "r²SCAN+rVV10 can choose the wrong magnetic order, or give one to a crystal that really has none."], "caution": "Some of these results are doubtful; see the notes after them.", "structure": {"cell": {"a": 4.895, "c": 6.926}, "sites": [["Sr", "1a", 0, 0, 0], ["Eu", "1d", 0.5, 0.5, 0.5], ["Cl", "4i", 0, 0.5, 0.2514]], "relaxed_in": "r²SCAN+rVV10", "starting_structure": "a calculated one from the Open Quantum Materials Database"}, "values": {"electron_mass_mₑ": 0.72, "electron_masses_by_direction_mₑ": {"in the ab plane": 0.64, "along c": 0.95}, "electron_density_of_states_mass_mₑ": 0.5, "effective_density_of_conduction_states_at_300_K_per_cm3": 9e+18, "conduction_bottom_at": "Γ", "distance_to_the_next_conduction_band_of_its_spin_eV": 0.07, "distance_to_the_conduction_bottom_of_the_other_spin_eV": 0.38, "hole_mass_mₑ": "over 50", "hole_masses_by_direction_mₑ": {"in the ab plane": "over 50", "along c": "over 50"}, "hole_density_of_states_mass_mₑ": 17, "effective_density_of_valence_states_at_300_K_per_cm3": 1.8e+21, "valence_top_at": "M", "distance_to_the_next_valence_band_of_its_spin_eV": 0.02, "distance_to_the_valence_top_of_the_other_spin_eV": "over 3"}, "ground_state": {"method": "r²SCAN+rVV10", "program": "dft", "energy_above_hull_meV_per_atom": 17, "magnetic_order": "ferromagnetic", "kind_of_order_is_decided_in_this_method": false}, "notes_on_the_results": {"notes": ["Holes, whose edge lies at M: 69 mₑ in the ab plane and 160 along c, with a harmonic mean of 85. Their density-of-states mass, that of one band with both spins which would hold as many carriers as all their valleys do, is 17.3 mₑ. At the edge's own wavevector, the next band of its spin lies 0.10 eV lower. Among the states within 0.1 eV of the edge, that vertical distance falls to about 0.02 eV. The other spin's edge lies about 4.09 eV lower.", "The gap of these bands, 1.43 eV, is well under HSE06's, 3.74, so their edges may be other states than the real ones, or have other shapes.", "The remaining notes are on the crystal's structure and ground state.", "The magnetic order is undecided, since the lowest states are too close to rank with confidence.", "The gap depends on the order: in r²SCAN+rVV10 and on the same k-points, another state, with opposed spins and no net moment, has a gap that is 0.12 eV wider."]}, "run_times": {"this_property": ["r²SCAN+rVV10 single point with band energies (6 atoms, 256 k-points, bands at 40 k-points, spin-polarised): 25 s on 4 vCPUs (Intel Xeon).", "r²SCAN+rVV10 single point with band energies, 4 runs (6 atoms, 256 k-points, spin-polarised): from 8 s (bands at 87 k-points) to 17 s (bands at 320 k-points) on 16 vCPUs (Intel Xeon), summing to 47 s.", "BoltzTraP2, band interpolation and Boltzmann transport (6 atoms, 11 bands, 188 irreducible k-points): 4 s on 4 vCPUs (AMD EPYC).", "Together these used 14 vCPU-minutes."]}}